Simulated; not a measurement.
{"formula": "Sr2GaGeN", "space_group": "P2_1/m", "property": "Seebeck coefficient against doping and temperature", "of": {"carriers": "electrons"}, "method": {"name": "Boltzmann equation at a constant relaxation time, on r²SCAN's bands with spin–orbit coupling", "program": "The DFT code and BoltzTraP2 26.3.1", "known_error": "In our tests on 18 doped crystals with gaps under 1 eV in r²SCAN, it missed 76 measured coefficients by 24 μV/K in the median, and nine in ten by under 100. Our checks add no k-points between the lines that a note describes, so a value can occasionally be off by several times what they show, above all where many bands cross near an edge, as in a supercell."}, "notes": ["The undoped values hang on the gap, and the coefficient above all on the assumption that electrons and holes have the same relaxation time.", "Each mass is that of one parabolic band with as many electrons and the same conductivity or Seebeck coefficient. Those are of the electrons alone, and count the undoped crystal's own among them.", "The values without an axis are for grains of all orientations side by side. In so low a symmetry the axes are the conductivity's principal ones, which are found anew at each doping and temperature.", "While one sign of carrier conducts, the coefficient depends on how the relaxation time changes with energy, and not on its length. The second set of values has scattering in proportion to the density of states, which in doped crystals missed measurements by more, nearly always falling short, and sometimes had the wrong sign.", "The highest power factor is sought among the dopings of 10¹⁷ to 10²¹ per cm³ that give the coefficient the carriers' own sign, and leave the Fermi level within 0.5 eV of the gap.", "Doping only moves the Fermi level in the static crystal's bands, which is crude at 10²¹ per cm³. Phonon drag and polarons are left out, and whether the crystal can be so doped or so heated isn't calculated."], "caution": "Some of these results are doubtful; see the notes after them.", "structure": {"cell": {"a": 6.915, "b": 4.065, "c": 8.772, "beta": 108.63}, "sites": [["Sr", "2e", 0.1871, 0.25, 0.3776], ["Sr", "2e", 0.2016, 0.25, 0.9661], ["Ga", "2e", 0.5351, 0.25, 0.7533], ["Ge", "2e", 0.6747, 0.25, 0.2987], ["N", "2e", 0.8224, 0.25, 0.8293]], "relaxed_in": "r²SCAN", "starting_structure": "a calculated one from the Materials Project"}, "values": {"net_doping_per_cm3": [1e+18, 1e+19, 1e+20, 1e+21], "seebeck_coefficient_microvolt_per_K": {"300 K": [-294, -335, -152, -37], "600 K": [113, -45, -216, -72], "900 K": [102, 71, -160, -100]}, "seebeck_coefficient_with_scattering_by_density_of_states_microvolt_per_K": {"300 K": [40, -290, -120, -9], "600 K": [206, 141, -152, -26], "900 K": [163, 156, -9, -50]}, "seebeck_coefficient_by_axis_microvolt_per_K": {"best conducting": {"300 K": [-161, -335, -154, -43], "600 K": [201, 70, -214, -85], "900 K": [170, 148, -109, -118]}, "second": {"300 K": [-484, -330, -144, -27], "600 K": [-233, -307, -212, -50], "900 K": [-184, -212, -232, -69]}, "third": {"300 K": [-407, -361, -171, -40], "600 K": [-123, -225, -238, -69], "900 K": [-148, -161, -235, -90]}}, "conductivity_over_relaxation_time_1e18_per_ohm_m_s": {"300 K": [0.065, 0.47, 4.6, 38], "600 K": [1.2, 1.1, 4.4, 35], "900 K": [4.1, 3.9, 5.0, 32]}, "conductivity_over_relaxation_time_by_axis_1e18_per_ohm_m_s": {"best conducting": {"300 K": [0.11, 0.68, 6.8, 60], "600 K": [2.8, 2.3, 6.7, 58], "900 K": [9.9, 9.2, 8.9, 56]}, "second": {"300 K": [0.068, 0.6, 5.7, 38], "600 K": [0.56, 0.82, 5.1, 34], "900 K": [1.7, 1.9, 4.7, 30]}, "third": {"300 K": [0.015, 0.12, 1.4, 15], "600 K": [0.21, 0.26, 1.4, 13], "900 K": [0.7, 0.74, 1.6, 12]}}, "undoped_seebeck_coefficient_microvolt_per_K": {"300 K": 206, "600 K": 129, "900 K": 106}, "undoped_seebeck_coefficient_with_scattering_by_density_of_states_microvolt_per_K": {"300 K": 367, "600 K": 210, "900 K": 164}, "undoped_seebeck_coefficient_by_axis_microvolt_per_K": {"best conducting": {"300 K": 324, "600 K": 211, "900 K": 172}, "second": {"300 K": -306, "600 K": -216, "900 K": -181}, "third": {"300 K": -20, "600 K": -112, "900 K": -147}}, "undoped_conductivity_over_relaxation_time_1e18_per_ohm_m_s": {"300 K": 0.059, "600 K": 1.2, "900 K": 4.2}, "undoped_conductivity_over_relaxation_time_by_axis_1e18_per_ohm_m_s": {"best conducting": {"300 K": 0.14, "600 K": 2.9, "900 K": 10}, "second": {"300 K": 0.028, "600 K": 0.55, "900 K": 1.7}, "third": {"300 K": 0.01, "600 K": 0.21, "900 K": 0.69}}, "undoped_carriers_of_each_sign_per_cm3": {"300 K": 3.4e+17, "600 K": 7.7e+18, "900 K": 2.9e+19}, "fermi_level_above_the_conduction_band_bottom_eV": {"300 K": [-0.1, -0.04, 0.04, 0.25], "600 K": [-0.14, -0.11, 0.0, 0.23], "900 K": [-0.16, -0.14, -0.05, 0.21]}, "conductivity_mass_in_electron_masses": {"300 K": [0.61, 0.61, 0.61, 0.75], "600 K": [0.64, 0.64, 0.65, 0.8], "900 K": [0.7, 0.7, 0.72, 0.87]}, "seebeck_mass_in_electron_masses": {"300 K": [1.4, 1.4, 1.3, 1.2], "600 K": [1.3, 1.3, 1.3, 1.2], "900 K": [1.3, 1.3, 1.3, 1.2]}, "highest_power_factor_over_relaxation_time_1e10_W_per_m_K2_s": {"300 K": 11, "600 K": 25, "900 K": 37}, "doping_at_that_power_factor_per_cm3": {"300 K": 1e+20, "600 K": 3e+20, "900 K": 5e+20}, "seebeck_coefficient_at_that_power_factor_microvolt_per_K": {"300 K": -144, "600 K": -146, "900 K": -142}, "gap_of_these_bands_eV": 0.22}, "ground_state": {"method": "r²SCAN", "program": "dft", "energy_above_hull_meV_per_atom": 0, "magnetic_order": "none"}, "notes_on_the_results": {"notes": ["The undoped crystal's own electrons and holes change the coefficient by 10 μV/K or more up to 10¹⁸ per cm³ at 300 K, up to 10²⁰ at 600 K and up to 10²⁰ at 900 K, and the second set's often at heavier doping and lower temperature too. Those values, of which some even have their sign reversed, hang on the gap, and on giving electrons and holes the same relaxation time. r²SCAN usually makes a gap too narrow. HSE06 gives these bands a gap of 0.50 eV.", "The bands have a gap of 0.22 eV, against a gap of 0.22 eV without spin–orbit coupling.", "Within 0.3 eV of their bottom, the conduction bands have minima at the zone-boundary point k = (0.5, 0.5, −0.5) (one valley, shared by 2 bands). Here k is in the reciprocal axes of the conventional cell. Valleys with a barrier of under 15 meV between them count as one. Where two bands cross, the interpolation can make the crossing look like a valley.", "The sums count the calculated bands' states within 1.2 eV of the band edges, with BoltzTraP2's limit on the Fermi function's argument (fd._FD_XMAX) set to 60. For the second set, our script finds the mean squared velocity at each energy in bins of 0.005 meV, on up to eight randomly shifted k-meshes.", "BoltzTraP2 interpolated the bands from 1,668 k-points that symmetry leaves distinct, and misses further points near the edges by about 1 meV. The crystal's lattice planes lie up to 8.3 Å apart, so each k-point near a band edge was put on a line of 12 across the zone, at right angles to those planes. As a check, the sums were repeated with lines of half as many, and with a Fourier series that is smoother from one line to the next, and on a coarser mesh of the interpolated bands, each time with other random shifts. That changes the given tables of Seebeck coefficients and conductivities by 5% or less, with a coefficient's size taken as at least 86 μV/K and at most 500.", "The remaining notes are on the crystal's structure and ground state.", "In r²SCAN, a gap as narrow as this crystal's is often half the real one, or less."]}, "run_times": {"this_property": ["r²SCAN+SOC single point with band energies, 4 runs (10 atoms, 96 k-points): from 24 s (bands at 52 k-points) to 64 s (bands at 255 k-points) on 16 vCPUs (AMD EPYC), summing to 2.8 min.", "r²SCAN+SOC single point with band energies, 5 runs (10 atoms, 96 k-points): from 40 s to 1.8 min (both of those: bands at 222 k-points) on 16 vCPUs (Intel Xeon), summing to 6.3 min.", "BoltzTraP2, band interpolation and Boltzmann transport, 4 runs (10 atoms, 5 bands): from 31 s to 78 s (both of those: 1,668 irreducible k-points) on 4 vCPUs (Intel Xeon), summing to 3.8 min.", "BoltzTraP2, band interpolation and search for valleys (10 atoms, 5 bands, 562 irreducible k-points): 17 s on 4 vCPUs (Intel Xeon).", "Together these used 2.7 vCPU-hours."]}}